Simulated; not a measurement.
{"formula": "MgV2O6", "space_group": "C2/m", "property": "electronic permittivity and Born charges", "method": {"name": "HSE06 perturbation theory, with the ions held, on the structure from r²SCAN", "program": "dft", "known_error": "In our tests of HSE06 on 19 crystals without moments, the electronic permittivity was typically 2% from the measured one, and at worst 35% too low."}, "notes": ["The indices and the reflectance, at normal incidence, hold well below the gap and above the vibrations, and the polarisability is by Clausius and Mossotti's relation. A single permittivity is a mean over directions, and the single index and the reflectance follow from the mean electronic permittivity. The principal indices are listed lowest first, and the birefringence is their spread.", "Tensors have x along a and y in the plane of a and b, and a Born tensor is that of the atom at its site's listed position, with a row for each direction of the field. An element's sites are numbered in the structure's order.", "The structure's stability wasn't tested in HSE06.", "The remaining notes are on the crystal's structure and ground state.", "A crystal with this formula and space group has been made, but this one began from another, predicted structure, and needn't have the same arrangement of atoms.", "In our tests on thirteen oxides of pentavalent V, the gap in r²SCAN was from 13% narrower than the measured one to 30% wider, and more often wider."], "caution": "The crystal's structure or ground state is in some doubt; see the notes after the results.", "structure": {"cell": {"a": 9.733, "b": 3.46, "c": 6.996, "beta": 98.61}, "sites": [["Mg", "2a", 0, 0, 0], ["V", "4i", 0.2523, 0, 0.6903], ["O", "4i", 0.1035, 0, 0.7694], ["O", "4i", 0.2217, 0, 0.392], ["O", "4i", 0.3791, 0, 0.8815]], "relaxed_in": "r²SCAN", "starting_structure": "a calculated one from the Alexandria database"}, "values": {"electronic_permittivity": 3.64, "refractive_index": 1.91, "principal_refractive_indices": [1.79, 1.902, 2.028], "birefringence": 0.238, "reflectance_below_the_gap": 0.098, "electronic_polarisability_Å3_per_formula_unit": 13.0, "electronic_permittivity_tensor": [[3.24, 0, 0.12], [0, 4.11, 0], [0.12, 0, 3.58]], "born_charges_e": [{"site": "Mg", "mean": 2.79, "tensor": [[3.18, 0, -0.4], [0, 2.2, 0], [0.55, 0, 3.01]]}, {"site": "V", "mean": 4.29, "tensor": [[3.3, 0, 0.48], [0, 5.77, 0], [0.26, 0, 3.81]]}, {"site": "O1", "mean": -1.44, "tensor": [[-2.49, 0, 0.84], [0, -0.76, 0], [0.73, 0, -1.07]]}, {"site": "O2", "mean": -2.36, "tensor": [[-0.45, 0, 0.03], [0, -4.74, 0], [0.19, 0, -1.89]]}, {"site": "O3", "mean": -1.89, "tensor": [[-1.95, 0, -1.15], [0, -1.37, 0], [-1.44, 0, -2.35]]}]}, "ground_state": {"method": "r²SCAN", "program": "dft", "energy_above_hull_meV_per_atom": 19, "magnetic_order": "none"}, "notes_on_the_results": {"notes": ["The remaining notes are on the crystal's structure and ground state.", "The crystal lies 19 meV per atom above another structure of this formula, one built by analogy with a form of NiV₂O₆, in space group C2/c.", "Another structure of this formula, a measured one (COD 1522587) in space group C2/m too but 13% smaller in volume, lies 6 meV per atom below the crystal."]}, "run_times": {"this_property": ["HSE06 single point (9 atoms, 24 k-points): 7 s on 16 vCPUs (AMD EPYC).", "HSE06 DFPT permittivity and Born charges with their ground state (9 atoms, 24 k-points, further k-points of its own for the field's response): 30 s on 16 vCPUs (AMD EPYC).", "Together these used 9.9 vCPU-minutes."]}}